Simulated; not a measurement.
{"formula": "Nb6PtAu", "space_group": "Pm-3", "property": "relaxed structure and formation energy", "method": {"name": "r²SCAN", "program": "our DFT code", "known_error": "On alloys and other crystals with few anions or none in our tests, it missed measured formation enthalpies by 0.05 eV per atom and volumes by 1.5% on average. Its competing phases and elements may have used any of our builds. Put on one zero, their energies agreed within 0.13 meV per atom in nine of ten, but about one magnetic run in fifty ended in another state."}, "notes": ["A learned potential took the relaxation's first steps, and DFT finished it. No distortion of lower symmetry was looked for, except any that an order of spins or orbitals brings, so the crystal may be unstable against one.", "The values with spin–orbit coupling rest on a further run, with no atom moved. All the others leave it out. In our tests on six compounds, our DFT code and VASP differed by 0.01 eV per atom on average in the coupling's effect on the formation energy.", "The hull is built from a list of measured and predicted phases of these elements, in the same method. Most of those were relaxed by a learned potential and then loosely by DFT, which in a few left the potential's cell as it was.", "In our tests the cohesive energies of 22 transition metals missed by 0.4 eV per atom on average, and a compound carries its elements' errors in proportion.", "The states at the Fermi level are averaged over about 0.1 eV.", "The formation energy is relative to bcc Nb, fcc Pt and fcc Au.", "Our list of phases has no other structure of this formula, so none was compared.", "The relaxed crystal is itself among the listed phases, one from the Materials Project."], "structure": {"cell": {"a": 5.194}, "sites": [["Nb", "6f", 0.2457, 0, 0.5], ["Pt", "1a", 0, 0, 0], ["Au", "1b", 0.5, 0.5, 0.5]], "relaxed_in": "r²SCAN", "before_relaxation": {"source": "a calculated one from the Materials Project", "space_group": "Pm-3", "cell": {"a": 5.217}, "sites": [["Nb", "6f", 0.2461, 0, 0.5], ["Pt", "1a", 0, 0, 0], ["Au", "1b", 0.5, 0.5, 0.5]]}}, "values": {"formation_energy_eV_per_atom": -0.296, "energy_above_hull_meV_per_atom": 12, "cohesive_energy_eV_per_atom": 6.26, "band_gap_eV": 0.0, "states_at_fermi_level_per_eV_per_atom": 1.25, "unenhanced_sommerfeld_coefficient_mJ_per_K2_per_mol_of_atoms": 2.94, "density_g_per_cm3": 11.25, "volume_Å3_per_atom": 17.52, "magnetic_order": "none", "formation_energy_with_spin_orbit_eV_per_atom": -0.316, "band_gap_with_spin_orbit_eV": 0.0, "states_at_fermi_level_with_spin_orbit_per_eV_per_atom": 1.22, "dimensions_of_bonding": 3, "is_polar": false, "nearest_neighbours_Å": {"Nb–Nb": 2.55, "Nb–Pt": 2.89, "Nb–Au": 2.91}, "neighbours": {"Nb": "10 Nb (1 at 2.55, 1 at 2.64 and 8 at 3.18 Å), 2 Pt at 2.89 Å and 2 Au at 2.91 Å", "Pt": "12 Nb at 2.89 Å [icosahedron]", "Au": "12 Nb at 2.91 Å [icosahedron]"}, "lowest_mixture_of_other_formulas": [{"formula": "Nb13Pt3", "space_group": "Fm-3", "share_of_atoms": 0.667, "formation_energy_eV_per_atom": -0.37, "structure_is_from": "our own calculations"}, {"formula": "Nb3Au2", "space_group": "I4/mmm", "share_of_atoms": 0.294, "formation_energy_eV_per_atom": -0.193, "structure_is_from": "the Materials Project"}, {"formula": "Nb13Au3", "space_group": "Pmmm", "share_of_atoms": 0.039, "formation_energy_eV_per_atom": -0.11, "structure_is_by_analogy": true}], "energy_above_that_mixture_meV_per_atom": 12}, "notes_on_the_results": {"notes": ["No lower state came from starting with parallel or opposed spins."]}, "run_times": {"relaxation_and_ground_state": ["The learned potential PET-MAD, first guess at the structure, which DFT may not use (8 atoms): 16 s on 4 vCPUs (Intel Xeon).", "Our DFT code, r²SCAN single point, 15 runs: from 6 s (8 atoms, 54 k-points, spin-polarised) to 39 s (16 atoms, 128 k-points, spin-polarised, light settings) on 4 vCPUs, summing to 4.1 min.", "Our DFT code, r²SCAN single point, 2 runs (16 atoms, 5×5×5 k-mesh, spin-polarised, light settings): 15 to 16 s each on 16 vCPUs (AMD EPYC).", "Our DFT code, r²SCAN relaxation (8 atoms, 250 k-points, 5 steps): 17 s on 4 vCPUs (Intel Xeon Platinum 8488C).", "Our DFT code, r²SCAN single point with band energies (8 atoms, 432 k-points, bands at 100 k-points): 46 s on 4 vCPUs (AMD EPYC 7R43).", "Our DFT code, r²SCAN single point with density of states (8 atoms, 128 k-points, 1,024-point k-mesh for the density of states): 11 s on 4 vCPUs (Intel Xeon).", "Our DFT code, r²SCAN+SOC single point with density of states (8 atoms, 128 k-points, 1,024-point k-mesh for the density of states): 13 s on 16 vCPUs (AMD EPYC).", "Together these used 34 vCPU-minutes."]}}